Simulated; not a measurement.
{"formula": "CrSnF4", "space_group": "I4_1md", "property": "magnetocrystalline anisotropy and orbital moments", "method": {"name": "r²SCAN with spin–orbit coupling, in the projected form, by second variation, without the spins' canting", "program": "dft", "known_error": "Our tests hardly cover such a crystal, and so don't give its error. r²SCAN has no unique form for spins that can tilt. On 60 random magnets with small cells, in the DFT code but with older PAW data and coarser k-meshes, the spin–orbit part in its multicollinear form, which we trust less, differed from the projected form's by a median of 21%, and had the other sign for 6."}, "notes": ["The anisotropy field is 2K/M, the magnetic hardness is √(K/μ₀M²), and the bound on the energy product is for a coercivity as large as that field.", "The anisotropy is for 0 K, and includes the dipolar energy. We haven't tested the orbital moments against measurements.", "The remaining notes are on the crystal's structure and ground state.", "In our tests on five chlorides and bromides, the gap in r²SCAN with a U was up to 1.5 eV too narrow. We have tested no fluoride, whose gap may be several eV too narrow.", "r²SCAN+U can choose the wrong magnetic order, or give one to a crystal that really has none."], "caution": "Some of these results are doubtful; see the notes after them.", "structure": {"cell": {"a": 7.194, "c": 7.246}, "sites": [["Cr", "4a", 0, 0, 0], ["Sn", "4a", 0, 0, 0.4953], ["F", "8b", 0, 0.2758, 0.0296], ["F", "8b", 0, 0.3216, 0.4916]], "relaxed_in": "r²SCAN+U (U = 1 eV on Cr)", "starting_structure": "a calculated one from the Alexandria database"}, "values": {"anisotropy_constant_MJ_per_m3": 0.34, "anisotropy_energy_meV_per_magnetic_atom": 0.2, "easy_axis": "c", "direction_is_clear_of_the_known_error": null, "anisotropy_field_T": 1.7, "magnetic_hardness_parameter": 1.31, "bound_on_the_energy_product_kJ_per_m3": 49, "spin_magnetisation_T": 0.5, "orbital_moments_μB": {"spins along c": {"Cr": -0.028}, "spins along a": {"Cr": -0.016}}}, "ground_state": {"method": "r²SCAN+U", "program": "dft", "energy_above_hull_meV_per_atom": 211, "magnetic_order": "ferromagnetic"}, "notes_on_the_results": {"notes": ["These values may be far off, even in sign, since it is an insulator whose Cr has 4 of one spin's d orbitals, and none of the other's, over 80% full.", "Spin–orbit coupling is added to the collinear state by second variation. In r²SCAN the spin moments within atomic spheres are Cr 3.15 μB. This calculation leaves out the U, so its moments and gap differ from the ground state's. Without spin–orbit coupling, and on a rough k-mesh, the gap is about 1.0 eV.", "The easy axis comes out as c. Spins at right angles to it, along a, cost 0.197 meV per magnetic atom more, so K = 0.337 MJ/m³, to within about 0.001 from the k-points and their smearing. In our tests on insulators semilocal functionals have missed by as much as this K, so which direction is easiest is in some doubt.", "In meV per magnetic atom, the energy along a less that along c is made of +0.207 from spin–orbit coupling in second variation and −0.009 from the dipolar fields between the atoms (without a sample's shape). Half the change in each element's spin–orbit energy is Cr +0.207, Sn +0.008, F −0.006. That splits what two elements cause together equally between them, and would add up to the first part if second order were exact.", "Orbital moments are means over a site's atoms, projected on orthogonalised (Löwdin) atomic orbitals, in second variation, and positive where parallel to the atom's spin.", "The dipolar part is summed over the spin density of the run without spin–orbit coupling. It leaves out each atom's field on itself, taking an atom to be all the points that lie nearest to it.", "In its projected form, r²SCAN sees the spin density only along the direction that is being tested, so a tilt of the spins away from that direction has no exchange field. Symmetry lets the spins cant when they lie along some of these directions. The projected form leaves out the energy of that canting, which can exceed the whole anisotropy, and reverse its sign. Second variation in the multicollinear form, which includes canting but can also give an ion a false anisotropy, above all one of spin ½, would make the whole energy along a less that along c +0.184 meV per magnetic atom, in place of +0.197.", "The finest k-mesh has 512 points, with a smearing of 0.05 eV. The directions are compared by their free energies at that smearing. The PAW data and the cutoff, of 627 eV, are the defaults of the DFT code.", "The remaining notes are on the crystal's structure and ground state.", "Another structure of this formula, one from Alexandria in space group C2/c, lies 129 meV per atom below the crystal."]}, "run_times": {"this_property": ["r²SCAN single point (12 atoms, 4×4×4 k-mesh, spin-polarised): 16 s on 4 vCPUs (Intel Xeon).", "NumPy and SciPy, dipolar sum over the spin density: 10 s on 4 vCPUs (Intel Xeon).", "r²SCAN single point with force-theorem magnetic anisotropy, continued from the converged state, 2 runs (12 atoms, 4×4×4 k-mesh, 8×8×8 k-mesh for the non-self-consistent bands, spin-polarised): 1.9 to 2.4 min each on 4 vCPUs (Intel Xeon).", "Together these used 19 vCPU-minutes."]}}